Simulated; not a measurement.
{"formula": "C21H14N4", "space_group": "P-1", "property": "electric field gradients and quadrupole couplings", "method": {"name": "r²SCAN+rVV10", "program": "dft", "known_error": "In our tests on 74 crystals, 83 quadrupole couplings of various elements lay typically 10% from the measured ones, and within 25% four times in five, though small ones can be far off."}, "notes": ["The gradients are for atoms at rest. Vzz is the tensor's principal value of largest size. A coupling is the size of eQVzz/h, for the isotope's tabulated quadrupole moment Q (Stone, IAEA, INDC(NDS)-0833, 2021). A site's number counts its element's sites in the structure's order.", "Our tests had no ²H, and no ¹⁴N in a molecule. Where water or a CH₃, NH₃ or NH₄ group turns, a measured coupling is an average, and can be far smaller.", "The remaining notes are on the crystal's structure and ground state.", "In a crystal of molecules, the gap in r²SCAN+rVV10 was typically 35 to 45% narrower than by G₀W₀ in our tests."], "caution": "Some of these results are doubtful; see the notes after them.", "structure": {"cell": {"a": 7.531, "b": 9.318, "c": 12.299, "alpha": 92.13, "beta": 99.44, "gamma": 102.5}, "sites": [["C", "2i", 0.0087, 0.0007, 0.2337], ["C", "2i", 0.0599, 0.3455, 0.3161], ["C", "2i", 0.0567, 0.5619, 0.7384], ["C", "2i", 0.0977, 0.4491, 0.6754], ["C", "2i", 0.141, 0.5896, 0.8497], ["C", "2i", 0.143, 0.936, 0.4051], ["C", "2i", 0.1898, 0.2904, 0.2772], ["C", "2i", 0.1857, 0.0144, 0.3081], ["C", "2i", 0.2156, 0.364, 0.7226], ["C", "2i", 0.2167, 0.8097, 0.1742], ["C", "2i", 0.2446, 0.2122, 0.086], ["C", "2i", 0.2611, 0.5059, 0.8965], ["C", "2i", 0.2627, 0.3345, 0.1735], ["C", "2i", 0.2794, 0.1857, 0.3478], ["C", "2i", 0.2982, 0.3924, 0.8334], ["C", "2i", 0.3188, 0.9352, 0.251], ["C", "2i", 0.3221, 0.096, 0.0909], ["C", "2i", 0.4429, 0.0497, 0.1871], ["C", "2i", 0.4413, 0.8794, 0.336], ["C", "2i", 0.4416, 0.8352, 0.7263], ["C", "2i", 0.4838, 0.2192, 0.3519], ["H", "2i", 0.0337, 0.3165, 0.3978], ["H", "2i", 0.0342, 0.427, 0.5889], ["H", "2i", 0.1158, 0.6791, 0.8993], ["H", "2i", 0.1568, 0.2205, 0.0081], ["H", "2i", 0.1949, 0.4182, 0.1378], ["H", "2i", 0.2442, 0.2764, 0.6728], ["H", "2i", 0.25, 0.1994, 0.4308], ["H", "2i", 0.29, 0.0204, 0.0174], ["H", "2i", 0.3254, 0.5298, 0.9828], ["H", "2i", 0.2946, 0.8065, 0.726], ["H", "2i", 0.3908, 0.3261, 0.8703], ["H", "2i", 0.4097, 0.3872, 0.1984], ["H", "2i", 0.4331, 0.7026, 0.5821], ["H", "2i", 0.4663, 1.0114, 0.8455], ["N", "2i", 0.1111, 0.8749, 0.4819], ["N", "2i", 0.135, 0.0131, 0.8204], ["N", "2i", 0.1497, 0.7138, 0.1082], ["N", "2i", 0.4605, 0.1667, 0.5998]], "relaxed_in": "r²SCAN+rVV10", "starting_structure": "a measured one from the Crystallography Open Database"}, "values": {"sites": {"C1": {"Vzz_1e21_V_per_m2": -2.99, "asymmetry": 0.06}, "C2": {"Vzz_1e21_V_per_m2": 2.61, "asymmetry": 0.35}, "C3": {"Vzz_1e21_V_per_m2": 2.61, "asymmetry": 0.39}, "C4": {"Vzz_1e21_V_per_m2": 2.78, "asymmetry": 0.25}, "C5": {"Vzz_1e21_V_per_m2": 2.9, "asymmetry": 0.14}, "C6": {"Vzz_1e21_V_per_m2": -2.89, "asymmetry": 0.03}, "C7": {"Vzz_1e21_V_per_m2": -2.13, "asymmetry": 0.7}, "C8": {"Vzz_1e21_V_per_m2": -1.4, "asymmetry": 0.21}, "C9": {"Vzz_1e21_V_per_m2": 3.15, "asymmetry": 0.03}, "C10": {"Vzz_1e21_V_per_m2": -2.9, "asymmetry": 0.06}, "C11": {"Vzz_1e21_V_per_m2": 3.35, "asymmetry": 0.43}, "C12": {"Vzz_1e21_V_per_m2": 3.0, "asymmetry": 0.16}, "C13": {"Vzz_1e21_V_per_m2": -1.22, "asymmetry": 0.62}, "C14": {"Vzz_1e21_V_per_m2": 2.88, "asymmetry": 0.41}, "C15": {"Vzz_1e21_V_per_m2": 2.91, "asymmetry": 0.2}, "C16": {"Vzz_1e21_V_per_m2": -1.64, "asymmetry": 0.14}, "C17": {"Vzz_1e21_V_per_m2": -2.05, "asymmetry": 0.83}, "C18": {"Vzz_1e21_V_per_m2": 2.54, "asymmetry": 0.37}, "C19": {"Vzz_1e21_V_per_m2": -2.97, "asymmetry": 0.05}, "C20": {"Vzz_1e21_V_per_m2": 2.5, "asymmetry": 0.86}, "C21": {"Vzz_1e21_V_per_m2": 2.44, "asymmetry": 0.88}, "H1": {"Vzz_1e21_V_per_m2": 2.76, "asymmetry": 0.09, "isotope": "2H", "quadrupole_coupling_size_MHz": 0.191, "highest_NQR_line_MHz": 0.147}, "H2": {"Vzz_1e21_V_per_m2": 2.89, "asymmetry": 0.07, "isotope": "2H", "quadrupole_coupling_size_MHz": 0.2, "highest_NQR_line_MHz": 0.153}, "H3": {"Vzz_1e21_V_per_m2": 2.87, "asymmetry": 0.06, "isotope": "2H", "quadrupole_coupling_size_MHz": 0.198, "highest_NQR_line_MHz": 0.152}, "H4": {"Vzz_1e21_V_per_m2": 2.78, "asymmetry": 0.06, "isotope": "2H", "quadrupole_coupling_size_MHz": 0.192, "highest_NQR_line_MHz": 0.147}, "H5": {"Vzz_1e21_V_per_m2": 2.72, "asymmetry": 0.04, "isotope": "2H", "quadrupole_coupling_size_MHz": 0.188, "highest_NQR_line_MHz": 0.143}, "H6": {"Vzz_1e21_V_per_m2": 2.85, "asymmetry": 0.06, "isotope": "2H", "quadrupole_coupling_size_MHz": 0.197, "highest_NQR_line_MHz": 0.151}, "H7": {"Vzz_1e21_V_per_m2": 2.64, "asymmetry": 0.06, "isotope": "2H", "quadrupole_coupling_size_MHz": 0.182, "highest_NQR_line_MHz": 0.139}, "H8": {"Vzz_1e21_V_per_m2": 2.8, "asymmetry": 0.08, "isotope": "2H", "quadrupole_coupling_size_MHz": 0.194, "highest_NQR_line_MHz": 0.149}, "H9": {"Vzz_1e21_V_per_m2": 2.9, "asymmetry": 0.05, "isotope": "2H", "quadrupole_coupling_size_MHz": 0.2, "highest_NQR_line_MHz": 0.153}, "H10": {"Vzz_1e21_V_per_m2": 2.9, "asymmetry": 0.07, "isotope": "2H", "quadrupole_coupling_size_MHz": 0.2, "highest_NQR_line_MHz": 0.154}, "H11": {"Vzz_1e21_V_per_m2": 2.89, "asymmetry": 0.06, "isotope": "2H", "quadrupole_coupling_size_MHz": 0.2, "highest_NQR_line_MHz": 0.153}, "H12": {"Vzz_1e21_V_per_m2": 2.65, "asymmetry": 0.02, "isotope": "2H", "quadrupole_coupling_size_MHz": 0.183, "highest_NQR_line_MHz": 0.138}, "H13": {"Vzz_1e21_V_per_m2": 2.89, "asymmetry": 0.07, "isotope": "2H", "quadrupole_coupling_size_MHz": 0.199, "highest_NQR_line_MHz": 0.153}, "H14": {"Vzz_1e21_V_per_m2": 2.59, "asymmetry": 0.03, "isotope": "2H", "quadrupole_coupling_size_MHz": 0.179, "highest_NQR_line_MHz": 0.135}, "N1": {"Vzz_1e21_V_per_m2": -8.37, "asymmetry": 0.07, "Vzz_axis": "towards a neighbouring C", "isotope": "14N", "quadrupole_coupling_size_MHz": 4.14, "highest_NQR_line_MHz": 3.17}, "N2": {"Vzz_1e21_V_per_m2": -8.3, "asymmetry": 0.09, "Vzz_axis": "towards a neighbouring C", "isotope": "14N", "quadrupole_coupling_size_MHz": 4.1, "highest_NQR_line_MHz": 3.17}, "N3": {"Vzz_1e21_V_per_m2": -8.89, "asymmetry": 0.07, "Vzz_axis": "towards a neighbouring C", "isotope": "14N", "quadrupole_coupling_size_MHz": 4.39, "highest_NQR_line_MHz": 3.38}, "N4": {"Vzz_1e21_V_per_m2": -8.5, "asymmetry": 0.09, "Vzz_axis": "towards a neighbouring C", "isotope": "14N", "quadrupole_coupling_size_MHz": 4.2, "highest_NQR_line_MHz": 3.25}}}, "ground_state": {"method": "r²SCAN+rVV10", "program": "dft", "energy_above_hull_meV_per_atom": 359, "magnetic_order": "none"}, "notes_on_the_results": {"notes": ["By Löwdin's projections, N1's p orbital along the axis of Vzz holds 1.49 electrons, and the two across it 1.08 each on average; N3's p orbital along the axis of Vzz holds 1.49 electrons, and the two across it 1.07 each on average; N4's p orbital along the axis of Vzz holds 1.49 electrons, and the two across it 1.08 each on average. These counts move charge from anions to cations, so they compare only between sites with like neighbours, and to about 0.03 electron. In our tests such counts followed large changes of a gradient, but not always those of about 10%.", "Where the asymmetry is near 1, Vzz's sign and axis say little.", "The remaining notes are on the crystal's structure and ground state.", "Its volume ends 5% smaller than in the measured structure from which it began. The calculation leaves out thermal and zero-point expansion."]}, "run_times": {"this_property": ["r²SCAN+rVV10 single point with electric field gradients (78 atoms, 60 k-points): 29 s on 16 vCPUs (AMD EPYC).", "r²SCAN+rVV10 single point (78 atoms, 60 k-points): 98 s on 16 vCPUs (Intel Xeon).", "Together these used 34 vCPU-minutes."]}}